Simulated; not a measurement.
{"formula": "Pd3Tl", "space_group": "I4/mmm", "property": "Seebeck coefficient against doping and temperature", "of": {"carriers": "holes"}, "method": {"name": "Boltzmann equation at a constant relaxation time, on HSE06's bands with spin–orbit coupling, as our own script fitted them to its levels and r²SCAN's", "program": "The DFT code and BoltzTraP2 26.3.1", "known_error": "In our tests on five undoped semimetals at 300 K, it had the wrong sign in two, and missed the measured coefficients by 8 to 79 μV/K, while it gave another, Fe₂VAl, a false gap of about 1 eV. In later tests with the DFT code on ScAs and WSi₂, whose bands overlap by over 1 eV, it had the right signs, and missed their small coefficients by up to 7 μV/K. Our only test on a doped crystal whose bands overlap by over 0.1 eV in r²SCAN was Cu₃SbSe₄, which is really a semiconductor, and there it missed measured coefficients by up to 370 μV/K."}, "notes": ["BoltzTraP2 interpolated the bands from 795 k-points that symmetry leaves distinct, and misses further points near the edges by about 13 meV.", "Each mass is that of one parabolic band with as many holes and the same conductivity or Seebeck coefficient. Those are of the holes alone, and count the undoped crystal's own among them.", "The values without an axis are for grains of all orientations side by side.", "While one sign of carrier conducts, the coefficient depends on how the relaxation time changes with energy, and not on its length. The second set of values has scattering in proportion to the density of states, which in doped crystals missed measurements by more, nearly always falling short, and sometimes had the wrong sign. Among undoped semimetals it had the measured sign in CoSi, NbP, NbAs, TaAs and ScAs, but on r²SCAN's bands not in Fe₂VAl.", "Doping only moves the Fermi level in the static crystal's bands, which is crude at 10²¹ per cm³. Phonon drag and polarons are left out, and whether the crystal can be so doped or so heated isn't calculated."], "caution": "Some of these results are doubtful; see the notes after them.", "structure": {"cell": {"a": 4.137, "c": 15.452}, "sites": [["Pd", "4c", 0, 0.5, 0], ["Pd", "4d", 0, 0.5, 0.25], ["Pd", "4e", 0, 0, 0.1257], ["Tl", "4e", 0, 0, 0.3746]], "relaxed_in": "r²SCAN", "starting_structure": "a calculated one from the Materials Project"}, "values": {"seebeck_coefficient_microvolt_per_K": null}, "ground_state": {"method": "r²SCAN", "program": "dft", "energy_above_hull_meV_per_atom": 0, "magnetic_order": "none"}, "notes_on_the_results": {"notes": ["The fit to HSE06's levels misses by more than our check allows. The interpolation misses further points near the edges by about 13 meV, which is more than our check allows. So the figures are only a guide, and aren't counted as this crystal's values.", "The bands are r²SCAN's, corrected by a fit to HSE06's own levels at 62 k-points. Near the edges the fit misses a point that is left out of it by about 63 meV, on average.", "The bands have an overlap of 0.84 eV, against an overlap of 0.58 eV in r²SCAN with spin–orbit coupling. A narrow gap or an overlap can change much with the method, and these results with it. HSE06 was made self-consistent on a thin k-mesh, which can widen a narrow gap by about 0.05 eV.", "Within 0.3 eV of their top, the valence bands have maxima at a point near k = (0.14, 0.14, 1) (4 valleys). Here k is in the reciprocal axes of the conventional cell. Valleys with a barrier of under 15 meV between them count as one.", "If the real crystal has a gap, even HSE06 may leave it too narrow or closed, since the structure was relaxed without one, which can move the bonds that set it.", "The undoped crystal's own electrons and holes change the coefficient by 10 μV/K or more up to 10²¹ per cm³ at 300 K, up to 10²¹ at 600 K and up to 10²¹ at 900 K, and the second set's often at heavier doping and lower temperature too. Those values hang on the overlap, and on giving electrons and holes the same relaxation time.", "The undoped values hang on the overlap, and the coefficient above all on the assumption that electrons and holes have the same relaxation time.", "The highest power factor is sought among the dopings of 10¹⁷ to 10²¹ per cm³ that give the coefficient the carriers' own sign, and leave the Fermi level within 0.5 eV of the overlap. At 300 and 600 K it is still rising at one of those limits. At 300, 600 and 900 K its coefficient is under 100 μV/K in size, so the carriers' own conduction of heat would leave a poor thermoelectric."]}, "run_times": {"this_property": ["r²SCAN+SOC single point with band energies, 15 runs (8 atoms, 400 k-points): from 8 s (bands at 8 k-points) to 29 s (bands at 48 k-points) on 16 vCPUs, summing to 4.3 min.", "Gaussian-process model of a hybrid's correction to the bands, 5 runs: 2 to 4 s each on 4 vCPUs, summing to 12 s.", "HSE06+SOC single point with band energies, 4 runs (8 atoms, 32 k-points, light settings): from 43 s (bands at 12 k-points) to 78 s (bands at 18 k-points) on 16 vCPUs, summing to 3.6 min.", "BoltzTraP2, band interpolation and Boltzmann transport (8 atoms, 15 bands, 795 irreducible k-points): 33 s on 4 vCPUs (Intel Xeon).", "BoltzTraP2, band interpolation and search for valleys (8 atoms, 15 bands, 795 irreducible k-points): 25 s on 4 vCPUs (Intel Xeon).", "Together these used 2.2 vCPU-hours."]}}